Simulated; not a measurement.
{"formula": "YMn4Ga4Al4", "space_group": "I4/mmm", "property": "plasma frequency and Fermi velocity", "method": {"name": "r²SCAN", "program": "The DFT code and BoltzTraP2 26.3.1", "known_error": "In our tests on 28 metals, its plasma frequencies missed the measured ones by 13% in the median and were mostly too high, most of all in the magnets Fe and FeSn, at 1.7 and 2.6 times the measured."}, "notes": ["BoltzTraP2 interpolated the bands from 265 irreducible k-points. The sums over the Fermi surface are at 300 K, without spin–orbit coupling. The plasma frequency is Drude's, unscreened. All electrons are taken to have one mean free path λ, which isn't calculated. Correlations that make electrons heavier are left out.", "These are the figures of the magnetic order that is given, and can change much with that order.", "The remaining notes are on the crystal's structure and ground state.", "r²SCAN can give a metal moments that are too large, or that the real one lacks, and can choose the wrong order."], "values": {"plasma_frequency_eV": 3.65, "rms_fermi_velocity_1e5_m_per_s": 4.2, "resistivity_times_mean_free_path_1e-16_ohm_m2": 18.0, "lowest_plasma_frequency_eV": 3.63, "highest_plasma_frequency_eV": 3.69, "resistivity_times_mean_free_path_along_best_axis_1e-16_ohm_m2": 16.7, "resistivity_times_mean_free_path_along_worst_axis_1e-16_ohm_m2": 18.7, "spin_polarisation_of_current_percent": 27}, "structure": {"cell": {"a": 8.758, "c": 5.28}, "sites": [["Y", "2a", 0, 0, 0], ["Mn", "8f", 0.25, 0.25, 0.25], ["Ga", "8i", 0.3374, 0, 0], ["Al", "8j", 0.2718, 0.5, 0]], "relaxed_in": "r²SCAN", "starting_structure": "a calculated one, made by putting other elements into a structure from the Materials Project or the Crystallography Open Database and relaxing it with the learned potential PET-OMat"}, "ground_state": {"method": "r²SCAN", "program": "dft", "energy_above_hull_meV_per_atom": 53, "magnetic_order": "ferromagnetic"}, "notes_on_the_results": {"notes": ["The plasma frequency is 3.63 eV in the ab plane and 3.69 along c, with a root mean square of 3.65.", "The resistivity times λ is 18.7 × 10⁻¹⁶ Ω m² in the ab plane and 16.7 along c, with a harmonic mean of 18.0.", "The mean plasma frequency is 2.91 eV for the majority spin and 2.20 eV for the minority spin, which add in squares. In these sums the two spins have 0.17 and 0.28 states per eV and atom, with root-mean-square velocities of 5.39 and 3.23 × 10⁵ m/s. With one relaxation time, the current's spin polarisation is 27%, in favour of the majority spin."]}, "run_times": {"this_property": ["r²SCAN single point with band energies, 5 runs (13 atoms, 648 k-points, spin-polarised): from 17 s (bands at 46 k-points) to 34 s (bands at 320 k-points) on 16 vCPUs (AMD EPYC), summing to 2.3 min.", "BoltzTraP2, band interpolation and Boltzmann transport, 3 runs (13 atoms): from 8 s (15 bands, 46 irreducible k-points) to 10 s (15 bands, 265 irreducible k-points) on 4 vCPUs (AMD EPYC), summing to 27 s.", "Together these used 38 vCPU-minutes."]}}